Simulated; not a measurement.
{"formula": "RbH3Cl4", "space_group": "R-3c", "property": "orbital make-up of the electronic states", "method": {"name": "r²SCAN, with Löwdin's projections of the states", "program": "our DFT code", "known_error": "In our tests on 61 crystals, our DFT code and VASP agreed within 0.05 eV on a centre and 1 point on a share nine times in ten, but another choice of orbitals often changes a share by 10 to 60% of itself, and typically moves a centre by 0.1 eV, or by 0.3 for an early metal's d and 0.7 for a metal's p."}, "notes": ["Our DFT code projects the states on free atoms' orbitals, made orthogonal by Löwdin's method, and our own script averages over energy, so counts and shares are approximate.", "A shell's centre is the mean energy of the middle 80% of its filled states, over all its element's atoms, and its marks are the means around their 10% and 90% points. Its count includes its share of the bonds, so a formally empty shell has one too.", "Energies are from the valence-band top, and states are counted down to −12 eV, or −17 for Rb 4p and Cl 3p. A shell may have gaps between its marks, so its centre is a mean and needn't be a level. Weight in a distant band can pull a mark far out, and the centre too.", "The shares of the highest filled and the lowest empty state are means over any states that are degenerate with them. Those within 0.3 eV can differ, since a flatter band nearby can outweigh that state.", "These states are calculated without spin–orbit coupling, which would split Rb 4p.", "The remaining notes are on the crystal's structure and ground state.", "The gap of a halide in r²SCAN is typically 25 to 35% too narrow, by our tests."], "caution": "Some of these results are doubtful; see the notes after them.", "structure": {"cell": {"a": 9.808, "c": 13.341}, "sites": [["Rb", "6b", 0, 0, 0], ["H", "18e", 0.2011, 0, 0.25], ["Cl", "6a", 0, 0, 0.25], ["Cl", "18e", 0.3378, 0, 0.25]], "relaxed_in": "r²SCAN", "starting_structure": "a calculated one, made by putting other elements into a structure from the Materials Project or the Crystallography Open Database and relaxing it with the learned potential PET-OMat"}, "values": {"filled_shells": {"Rb 4p": {"electrons_per_atom": 6.0, "centre_eV": -8.18, "lower_mark_eV": -8.2, "upper_mark_eV": -8.1}, "H 1s": {"electrons_per_atom": 0.4, "centre_eV": -4.47, "lower_mark_eV": -4.7, "upper_mark_eV": -4.0}, "Cl 3p": {"electrons_per_atom": 5.5, "centre_eV": -1.05, "lower_mark_eV": -4.4, "upper_mark_eV": -0.1}}, "shares_within_0.3_eV_of_the_valence_band_top_percent": {"Cl 3p": 99, "the rest": 1}, "shares_within_0.3_eV_of_the_conduction_band_bottom_percent": {"H 1s": 17, "Cl 3p": 7, "the rest": 77}, "shares_of_the_highest_filled_state_percent": {"Cl 3p": 99, "the rest": 1}, "shares_of_the_lowest_empty_state_percent": {"H 1s": 15, "Cl 3p": 5, "the rest": 80}}, "ground_state": {"method": "r²SCAN", "program": "our DFT code", "energy_above_hull_meV_per_atom": 0, "magnetic_order": "none"}, "notes_on_the_results": {"notes": ["The highest energy at which Rb 4p holds most of the states is −8.05 eV, and the next band begins 3.30 eV above that.", "The rest of the states lies in shells that aren't named, such as most elements' outer s, or in no orbital, as between the atoms. At the conduction-band bottom it is so large that the named shells are a poor description. Most metals' empty p shells aren't projected on, so their neighbours' counts and shares take in part of that weight."]}, "run_times": {"this_property": ["Our DFT code, r²SCAN single point with density of states (16 atoms, 4×4×4 k-mesh, 8×8×8 k-mesh for the density of states): 16 s on 16 vCPUs (Intel Xeon)."]}}